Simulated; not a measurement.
{"formula": "Ce2USe4", "space_group": "I-42d", "property": "band gap", "method": {"name": "HSE06, without phonons or spin–orbit coupling", "program": "dft", "known_error": "In our tests HSE06 left no gap in two magnets that are measured to have one of about 1 eV or more."}, "notes": ["The calculation keeps the crystal's symmetry, so it could miss a gap that needs orbitals or charges to order, or atoms to pair.", "The remaining notes are on the crystal's structure and ground state.", "r²SCAN leaves the 4f electron of trivalent Ce at the Fermi level, which can make an insulator a metal. A partly filled 4f shell has several states in r²SCAN, and a calculation can end in one that is up to 0.1 eV per atom above the lowest.", "A partly filled 5f shell has several states in r²SCAN, and a calculation can end in one that is up to 0.1 eV per atom above the lowest, with another gap and another ranking of the magnetic orders.", "The ground state's moments on uranium are the spins alone, without the orbital moments that spin–orbit coupling brings. The real moments on uranium, and their order, may be quite different, or they may vanish.", "r²SCAN puts the filled 5f levels of uranium too high and the empty ones too low, which can close a gap, and then makes its magnetic order unreliable.", "r²SCAN+rVV10 can give a metal moments that are too large, or that the real one lacks, and can choose the wrong order."], "caution": "Some of these results are doubtful; see the notes after them.", "structure": {"cell": {"a": 8.939, "c": 8.895}, "sites": [["Ce", "8d", 0.3743, 0.25, 0.125], ["U", "4a", 0, 0, 0], ["Se", "16e", 0.0751, 0.1744, 0.2962]], "relaxed_in": "r²SCAN+rVV10", "starting_structure": "a calculated one from the Materials Project"}, "values": {"band_gap_eV": 0.0}, "ground_state": {"method": "r²SCAN+rVV10", "program": "dft", "energy_above_hull_meV_per_atom": 3, "band_gap_eV": 0.0, "band_gap_with_spin_orbit_eV": 0.0, "magnetic_order": "ferromagnetic"}, "notes_on_the_results": {"notes": ["It isn't counted as a half-metal in HSE06: the minority spin has a gap of 2.55 eV, but the Fermi level lies at or beyond its upper edge.", "HSE06's state is the lower of two that were found with the d or f orbitals filled differently, by 7 meV per atom."]}, "run_times": {"this_property": ["HSE06 single point with band energies (14 atoms, 45 k-points, bands at 11 k-points, spin-polarised): 25 min on 16 vCPUs (Intel Xeon).", "HSE06 single point with band energies (14 atoms, 45 k-points, bands at 11 k-points, spin-polarised): 14 min on 32 vCPUs (Intel Xeon).", "PBEsol+U single point, 3 runs (14 atoms, 2×2×2 k-mesh, spin-polarised): 27 s to 5.5 min each on 4 vCPUs (Intel Xeon), summing to 6.8 min.", "PBEsol+U search for the lowest filling of the orbitals (14 atoms, 2×2×2 k-mesh, spin-polarised, light settings): 97 s on 4 vCPUs (Intel Xeon).", "HSE06 single point with band energies, with its SCF unconverged, 4 runs (14 atoms, 45 k-points, bands at 11 k-points, spin-polarised): 3.9 to 8.5 min each on 32 vCPUs (Intel Xeon), summing to 24 min.", "Together these used 27 vCPU-hours."]}}